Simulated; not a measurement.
{"formula": "Cs2AuHI6", "space_group": "I4/mmm", "property": "spin–orbit splittings at the band edges", "method": {"name": "r²SCAN with spin–orbit coupling", "program": "dft", "known_error": "In our tests on 11 semiconductors with no atom heavier than tellurium, r²SCAN's split-off energies were typically 5% under the measured ones (in Carrier and Wei, arXiv:cond-mat/0403409), while its gaps are usually too narrow, and its spin splittings have had only one test against measurement (Sakano et al., arXiv:1205.3005)."}, "notes": ["The bands, and so the gap, were made self-consistent with spin–orbit coupling, with no atom moved.", "The crystal has an inversion, which with time reversal keeps every level twofold, so no band's spins are split.", "Coordinates of k are in the reciprocal axes of the conventional cell.", "The remaining notes are on the crystal's structure and ground state.", "With spin–orbit coupling a gap in r²SCAN+rVV10 is usually too narrow, so it needn't be nearer the real one than the gap without."], "caution": "The crystal's structure or ground state is in some doubt; see the notes after the results.", "structure": {"cell": {"a": 8.506, "c": 10.851}, "sites": [["Cs", "4d", 0, 0.5, 0.25], ["Au", "2a", 0, 0, 0], ["H", "2b", 0, 0, 0.5], ["I", "4e", 0, 0, 0.3228], ["I", "8h", 0.2206, 0.2206, 0]], "relaxed_in": "r²SCAN+rVV10", "starting_structure": "a calculated one from the Alexandria database"}, "values": {"r²SCAN_gap_without_the_coupling_eV": 0.99, "r²SCAN_gap_with_the_coupling_eV": 0.85, "valence_top_at": "Γ", "conduction_bottom_at": "zone-boundary point k = (0.5, 0.5, 0.5)", "valence_spin_splitting_meV": 0, "valence_spin_splitting_coefficient_α_eV_Å": 0, "conduction_spin_splitting_meV": 0, "conduction_spin_splitting_coefficient_α_eV_Å": 0}, "ground_state": {"method": "r²SCAN+rVV10", "program": "dft", "energy_above_hull_meV_per_atom": 6, "magnetic_order": "none"}, "notes_on_the_results": {"notes": ["Without the coupling, neither edge is a threefold level that lies clear of the other bands, so no split-off energy is given.", "The remaining notes are on the crystal's structure and ground state.", "In our tests on compounds of Rh, Ir, Pd, Pt or Au with oxygen or a halogen, so narrow a gap in r²SCAN+rVV10 was typically 45 to 65% narrower than HSE06's, which may itself be too wide."]}, "run_times": {"this_property": ["r²SCAN single point, 2 runs (10 atoms): 12 s (3×3×3 k-mesh) and 21 s (5×5×5 k-mesh) on 4 vCPUs (Intel Xeon).", "r²SCAN single point with band energies, 3 runs (10 atoms, 3×3×3 k-mesh): from 20 s (bands at 15 k-points) to 29 s (bands at 37 k-points) on 4 vCPUs (Intel Xeon), summing to 74 s.", "r²SCAN+SOC single point with band energies (10 atoms, 3×3×3 k-mesh, with a search for the band edges over many further k-points): 35 s on 16 vCPUs (Intel Xeon).", "Together these used 16 vCPU-minutes."]}}